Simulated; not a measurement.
{"step": "CNH* → NH* + C*", "face": "Pt(111)", "about": "Part of a network of reactions for the thermal atomic layer deposition of Pt on itself. The slab was cut from the crystal at rev-vdW-DF2's lattice (a = 3.954 Å), and is 6.8 Å thick, with its lowest 50% of atoms held. In rev-vdW-DF2's tests of this slab with Cl, CO and an adatom, a finer k-mesh than the energies' moved an energy of adsorption by up to 0.02 eV (1.5%), a wider cell (where the site was the same) by 0.03 eV (1.7%), and more held layers by 0.04 eV (2.7%), where the percentages are of those energies' mean size.", "method": "Plane-wave PAW DFT in our DFT code. rev-vdW-DF2 made the structures and vibrations, from starts that learned potentials proposed, and r²SCAN+rVV10, optB88-vdW and RPBE are single points on those structures. optB88-vdW is close kin to rev-vdW-DF2, so their agreement shows little, and RPBE has no dispersion, so it binds large fragments too weakly. A star marks what is adsorbed. Each fragment is alone in its cell on a clean face, where a film that grows is crowded and rough. Energies are electronic, with no zero-point energy unless they say so. The slab is Pt76, with its lowest 38 atoms held, in a cell of 1.29 nm² by 22.5 Å, with a dipole correction. Its k-mesh is 2×2 shifted for structures and 3×3 shifted for energies, which are extrapolated from a Gaussian smearing of 0.2 eV. Each energy had a search for lower electronic states. rev-vdW-DF2's also tested for a magnet, and the other methods have spin only where it found one. Wavenumbers are with the slab held still, so by the reduced mass the stretch of a bond to one of its atoms is too low, by up to about half where that atom is much the lighter. Reactants and products are each at their lowest found, and apart, from runs that aren't among those timed here. Atoms count as bonded within 1.22 times the sum of their covalent radii plus 0.1 Å, and hollows of different stacking aren't told apart.", "search": "The learned potential PET-MAD began 18 scans and 40 guesses with the bonds half made, and refined the lowest, which it also tried at 24 other places. Another learned potential climbed from 32 copies of the lowest tops. DFT tried 4 of the lowest paths, and a lower one may exist. Moves between sites and conformers are taken to be faster than the step. One calculator jumped between all these structures, which is the likely cause of any warning on its trajectory's energy.", "known_errors": ["Against 15 barriers of small molecules on Ru, Rh, Ir and NiAl, derived from measurements (three are those of functionals that match molecular beams, one of them RPBE), the mean absolute error was 0.41 eV (46% of the mean size) in rev-vdW-DF2, 0.50 (55%) in r²SCAN+rVV10, 0.35 (39%) in optB88-vdW and 0.16 (18%) in RPBE. On average rev-vdW-DF2 put the 7 from the gas 0.56 eV (77%) too low, the 5 splittings on the surface 0.29 eV (31%) too low and the 3 recombinations 0.28 eV (22%) too high. In rev-vdW-DF2, 29 differences between them of over 0.2 eV (0.87 on average) were 58% off, and 86% had the right sign. So rev-vdW-DF2 missed our pass mark (0.2 eV and 25%, with differences under 50% off and 85% right in sign). RPBE met it. Trends between faces are barely tested. No measured case had a halogen, a precursor or a large ligand, or was on Mo or a silicide.", "A random 162 steps were searched again on PET-MAD alone, about three times as hard and from another seed. In rev-vdW-DF2 its top was over 0.1 eV lower (about 14% of a typical barrier) in 24, and that much higher in 11. Only 10 of the lower ones were converged saddles that lead to the products, and those were at most 0.5 eV lower.", "As a test of the program alone, VASP made r²SCAN+rVV10 single points on the same structures for 1099 steps of smaller fragments without spin. Its barriers differed from our DFT code's by a mean 0.004 eV (0.6% of their mean size), and by at most 0.03."], "outcome": "The top is a saddle that was converged on DFT's forces, with a negative curvature along its mode. DFT relaxations from its two sides gave the structures before and after it. Those could stop at 0.05 eV/Å, so either may be a shelf and no true minimum.", "top_above_the_reactants_eV": {"rev-vdW-DF2": 1.92, "r²SCAN+rVV10": 1.63, "optB88-vdW": 2.09, "RPBE": 2.42, "range": "0.79 eV, 39% of their mean size (0.46 eV without RPBE)"}, "reaction_energy_eV": {"rev-vdW-DF2": 0.07, "r²SCAN+rVV10": -0.27, "optB88-vdW": 0.18, "RPBE": 0.45, "range": "0.72 eV, 297% of their mean size (0.45 eV without RPBE)", "signs": "differ"}, "rates": {"about": "By transition-state theory, at kT/h over the highest in free energy of the top and the two sides, with no tunnelling, diffusion or count of equivalent paths. Where two fragments meet, a constant is per site, and is to be multiplied by both coverages. The adsorbate's atoms vibrate harmonically on a rigid slab, with imaginary modes and those under 50 cm⁻¹ raised to that, which understates the entropy of what is loosely bound.", "°C": [200, 300, 400], "forward": {"rev-vdW-DF2_zero_point_change_to_the_top_eV": 0.02, "rev-vdW-DF2_prefactor_over_the_top_at_300_°C_per_s": "5.0e+11", "log10_rate_constant_per_s": {"rev-vdW-DF2": [-8.9, -5.4, -2.9], "r²SCAN+rVV10": [-5.8, -2.8, -0.7], "optB88-vdW": [-10.7, -6.9, -4.1], "RPBE": [-14.2, -9.7, -6.6], "range": [8.4, 6.9, 5.9], "range_without_RPBE": [4.9, 4.1, 3.4]}}, "backward": {"rev-vdW-DF2_zero_point_change_to_the_top_eV": -0.03, "rev-vdW-DF2_prefactor_over_the_top_at_300_°C_per_s": "1.1e+13", "log10_rate_constant_per_s": {"rev-vdW-DF2": [-6.4, -3.0, -0.6], "r²SCAN+rVV10": [-7.0, -3.4, -1.0], "optB88-vdW": [-7.0, -3.5, -1.0], "RPBE": [-7.7, -4.0, -1.5], "range": [1.3, 1.0, 0.9], "range_without_RPBE": [0.6, 0.5, 0.4]}}}, "in_rev-vdW-DF2": {"apart": {"CNH*": "C to 3 Pt", "C*": "C to 3 Pt", "NH*": "N to 3 Pt"}, "along_the_path": {"before": {"eV_against_the_top_on_the_structures_mesh": -0.01, "parting_C1–N2_Å": 1.51, "bonded": "C to 4 Pt; N to 3 Pt"}, "top": {"eV_against_the_top_on_the_structures_mesh": 0.0, "parting_C1–N2_Å": 1.61, "bonded": "C to 4 Pt; N to 3 Pt"}, "after": {"eV_against_the_top_on_the_structures_mesh": -1.07, "parting_C1–N2_Å": 2.51, "bonded": "C to 4 Pt; N to 3 Pt"}}, "at_the_top": {"bonds_to_the_slab_Å": {"C1–Pt(s)": [1.97, 2.03, 2.03, 2.07], "N2–Pt(s)": [2.08, 2.12, 2.12]}, "own_bonds_Å": {"C1–N2": 1.61, "N2–H3": 1.03}, "bader_charge_e": -0.52, "bader_charges_e": {"C1": -0.12, "N2": -0.83, "H3": 0.42}, "work_function_eV": {"clean": 5.95, "with_it": 5.6}, "d_band_centre_of_the_bonded_atoms_when_clean_eV": -2.29, "largest_move_of_a_slab_atom_Å": 0.59, "wavenumbers_cm-1": "294 354 403 467 550 596 842 1022 3346", "structure_Å": "C1 0.00 0.00 0.03; N2 -0.78 1.05 0.97; H3 -0.68 0.91 1.99; Pt(s) 0.03 -0.07 -2.04; Pt(s) -1.92 -0.60 0.29; Pt(s) 1.18 -1.57 0.20; Pt(s) 1.13 1.66 0.29; Pt(s) -1.90 2.53 0.06"}}, "doubts": ["Some of these results are doubtful; see the notes after them."], "notes_on_the_results": {"doubts": ["On a rigid slab the saddle has no imaginary mode, so its lowest one is left out of the rates."]}, "run_times": ["a search for a fragment's poses with the learned potential PET-MAD (79 atoms): 104 s on 16 vCPUs (Intel Xeon).", "a search for a step's saddles with the learned potential PET-MAD (79 atoms): 1,222 s on 16 vCPUs (AMD EPYC).", "rev-vdW-DF2 search for a saddle and its ends in our DFT code, with the learned potential PET-MAD choosing the steps, 2 runs (79 atoms): 397 to 1,037 s each on 16 vCPUs (AMD EPYC).", "rev-vdW-DF2 relaxation of a slab in our DFT code (76 atoms): 85 s on 16 vCPUs (Intel Xeon).", "rev-vdW-DF2 single point on a slab in our DFT code, with a search for lower electronic states, 3 runs (76 to 79 atoms): 46 to 1,221 s each on 16 vCPUs (AMD EPYC, Intel Xeon).", "r²SCAN+rVV10 single point on a slab in our DFT code, with a search for lower electronic states, 2 runs (76 to 79 atoms): 208 to 258 s each on 16 vCPUs (AMD EPYC, Intel Xeon).", "optB88-vdW single point on a slab in our DFT code, with a search for lower electronic states, 2 runs (76 to 79 atoms): 65 to 71 s each on 16 vCPUs (AMD EPYC).", "RPBE single point on a slab in our DFT code, with a search for lower electronic states, 2 runs (76 to 79 atoms): 78 to 118 s each on 16 vCPUs (AMD EPYC, Intel Xeon).", "searches for saddles and their ends with a learned potential, and not DFT (79 atoms): 13 s on one shared H100.", "rev-vdW-DF2 force constants of an adsorbate by finite differences in our DFT code (79 atoms): 517 s on 16 vCPUs (Intel Xeon)."]}